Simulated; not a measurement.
{"formula": "ZnS", "space_group": "P3m1", "property": "relaxed structure and formation energy", "method": {"name": "r²SCAN", "program": "dft", "known_error": "On compounds other than oxides and halides in our tests, it missed measured formation enthalpies by 0.06 eV per atom and volumes by 1.6% on average. Its competing phases and elements may have used any of our builds. Put on one zero, their energies agreed within 0.13 meV per atom in nine of ten, but about one magnetic run in fifty ended in another state."}, "notes": ["A learned potential took the relaxation's first steps, and DFT finished it. No distortion of lower symmetry was looked for, except any that an order of spins or orbitals brings, so the crystal may be unstable against one.", "The hull is built from a list of measured and predicted phases of these elements, in the same method. Most of those were relaxed by a learned potential and then loosely by DFT, which in a few left the potential's cell as it was.", "A label such as Zn1 counts that element's sites, in the structure's order.", "The formation energy is relative to hcp Zn and orthorhombic S₈.", "The gap in r²SCAN is typically 20 to 30% too narrow, by our tests."], "values": {"formation_energy_eV_per_atom": -0.981, "energy_above_hull_meV_per_atom": 0, "cohesive_energy_eV_per_atom": 3.19, "band_gap_eV": 2.72, "gap_is_direct": true, "least_direct_gap_eV": 2.72, "density_g_per_cm3": 4.13, "volume_Å3_per_atom": 19.57, "magnetic_order": "none", "dimensions_of_bonding": 3, "is_polar": true, "nearest_neighbours_Å": {"Zn–S": 2.33}, "neighbours": {"Zn1, Zn2, Zn3, Zn4, Zn5, Zn6, Zn7, Zn8, Zn9, Zn10, Zn11, Zn12, Zn13, Zn14, Zn15, Zn16, Zn17 and Zn18": "4 S at 2.33 to 2.34 Å [ZnS₄ tetrahedron]", "S1, S2, S3, S4, S5, S6, S7, S8, S9, S10, S11, S12, S13, S14, S15, S16, S17 and S18": "4 Zn at 2.33 to 2.34 Å"}, "shortest_distances_of_other_pairs_Å": {"Zn–Zn": 3.81}, "lowest_mixture_of_other_formulas": [{"formula": "ZnS2", "space_group": "Pa-3", "share_of_atoms": 0.75, "formation_energy_eV_per_atom": -0.51, "structure_is_from": "the Materials Project"}, {"formula": "Zn", "share_of_atoms": 0.25}], "energy_above_that_mixture_meV_per_atom": -599}, "measured": ["Measured on ZnS (phase not stated): band gap 3.7 eV (0 K).", "Measured on ZnS (sphalerite, F-43m): band gap 3.6 eV.", "Measured on ZnS (phase not stated): band gap 3.7 eV (bulk).", "Measured on ZnS (zincblende, F-43m): band gap 3.68 eV (300 K).", "Measured on ZnS (phase not stated): band gap 3.6 eV (bulk).", "Measured on ZnS (zincblende, F-43m): band gap 3.54 eV (300 K, direct).", "Measured on ZnS (phase not stated): cohesive energy 3.18 eV per atom (printed per chemical bond, four bonds per atom pair).", "Measured on ZnS (phase not stated): cohesive energy 3.16 eV per atom.", "Measured on ZnS (zincblende, F-43m): cohesive energy 3.11 eV per atom.", "Measured on ZnS (phase not stated): density 4 g/cm³.", "Measured on ZnS (hexagonal, P63mc): density 4.09 g/cm³.", "Measured on ZnS (β, hexagonal 6mm, P63mc): density 4.1 g/cm³ (single crystal).", "Measured on ZnS (phase not stated): formation enthalpy -1.068 eV/atom (298 K).", "Measured on ZnS (sphalerite, F-43m): formation enthalpy -1.04 eV/atom (298 K).", "Measured on ZnS (phase not stated): formation enthalpy -205.98 kJ/mol (298.15 K).", "Measured on ZnS (8-layer polytype, P63mc): volume 19.71 Å³/atom (diffraction).", "Measured on ZnS (P63mc): volume 19.81 Å³/atom (diffraction).", "Measured on ZnS (16-layer polytype, P63mc): volume 19.78 Å³/atom (diffraction)."], "structure": {"cell": {"a": 3.81, "c": 56.043}, "sites": [["Zn", "1a", 0, 0, 0], ["Zn", "1a", 0, 0, 0.1112], ["Zn", "1a", 0, 0, 0.2778], ["Zn", "1a", 0, 0, 0.389], ["Zn", "1a", 0, 0, 0.5555], ["Zn", "1a", 0, 0, 0.7778], ["Zn", "1b", "1/3", "2/3", 0.0556], ["Zn", "1b", "1/3", "2/3", 0.2222], ["Zn", "1b", "1/3", "2/3", 0.4445], ["Zn", "1b", "1/3", "2/3", 0.611], ["Zn", "1b", "1/3", "2/3", 0.7223], ["Zn", "1b", "1/3", "2/3", 0.8889], ["Zn", "1c", "2/3", "1/3", 0.1667], ["Zn", "1c", "2/3", "1/3", 0.3334], ["Zn", "1c", "2/3", "1/3", 0.5], ["Zn", "1c", "2/3", "1/3", 0.6667], ["Zn", "1c", "2/3", "1/3", 0.8333], ["Zn", "1c", "2/3", "1/3", 0.9445], ["S", "1a", 0, 0, 0.0696], ["S", "1a", 0, 0, 0.2361], ["S", "1a", 0, 0, 0.3473], ["S", "1a", 0, 0, 0.5139], ["S", "1a", 0, 0, 0.7361], ["S", "1a", 0, 0, 0.9584], ["S", "1b", "1/3", "2/3", 0.0139], ["S", "1b", "1/3", "2/3", 0.1806], ["S", "1b", "1/3", "2/3", 0.4029], ["S", "1b", "1/3", "2/3", 0.5694], ["S", "1b", "1/3", "2/3", 0.6806], ["S", "1b", "1/3", "2/3", 0.8472], ["S", "1c", "2/3", "1/3", 0.1251], ["S", "1c", "2/3", "1/3", 0.2917], ["S", "1c", "2/3", "1/3", 0.4584], ["S", "1c", "2/3", "1/3", 0.6249], ["S", "1c", "2/3", "1/3", 0.7917], ["S", "1c", "2/3", "1/3", 0.9029]], "relaxed_in": "r²SCAN", "before_relaxation": {"source": "a calculated one from the Materials Project", "space_group": "P3m1", "cell": {"a": 3.808, "c": 56.048}, "sites": [["Zn", "1a", 0, 0, 0], ["Zn", "1a", 0, 0, 0.1111], ["Zn", "1a", 0, 0, 0.2777], ["Zn", "1a", 0, 0, 0.3889], ["Zn", "1a", 0, 0, 0.5555], ["Zn", "1a", 0, 0, 0.7777], ["Zn", "1b", "1/3", "2/3", 0.0556], ["Zn", "1b", "1/3", "2/3", 0.2222], ["Zn", "1b", "1/3", "2/3", 0.4445], ["Zn", "1b", "1/3", "2/3", 0.611], ["Zn", "1b", "1/3", "2/3", 0.7222], ["Zn", "1b", "1/3", "2/3", 0.8889], ["Zn", "1c", "2/3", "1/3", 0.1667], ["Zn", "1c", "2/3", "1/3", 0.3334], ["Zn", "1c", "2/3", "1/3", 0.5], ["Zn", "1c", "2/3", "1/3", 0.6666], ["Zn", "1c", "2/3", "1/3", 0.8333], ["Zn", "1c", "2/3", "1/3", 0.9444], ["S", "1a", 0, 0, 0.0696], ["S", "1a", 0, 0, 0.2361], ["S", "1a", 0, 0, 0.3473], ["S", "1a", 0, 0, 0.5139], ["S", "1a", 0, 0, 0.7361], ["S", "1a", 0, 0, 0.9584], ["S", "1b", "1/3", "2/3", 0.0139], ["S", "1b", "1/3", "2/3", 0.1806], ["S", "1b", "1/3", "2/3", 0.4028], ["S", "1b", "1/3", "2/3", 0.5694], ["S", "1b", "1/3", "2/3", 0.6806], ["S", "1b", "1/3", "2/3", 0.8472], ["S", "1c", "2/3", "1/3", 0.1251], ["S", "1c", "2/3", "1/3", 0.2917], ["S", "1c", "2/3", "1/3", 0.4584], ["S", "1c", "2/3", "1/3", 0.6249], ["S", "1c", "2/3", "1/3", 0.7917], ["S", "1c", "2/3", "1/3", 0.9029]]}}, "notes_on_the_results": {"notes": ["Through its 4 S, each Zn shares corners with 12 Zn (Zn–S–Zn 109 to 110°).", "Another structure of this formula, a measured one (COD 9000107) in space group F-43m, lies 1 meV per atom below the crystal, which counts as a tie, and has nearly the same volume.", "No moments survive from a start with parallel spins.", "The band gap is direct, at Γ."]}, "run_times": {"relaxation_and_ground_state": ["The learned potential PET-MAD, first guess at the structure, which DFT may not use (36 atoms): 21 s on 4 vCPUs (Intel Xeon).", "r²SCAN single point, 2 runs (36 atoms): 15 s (100 k-points) and 20 s (36 k-points, spin-polarised) on 16 vCPUs (AMD EPYC).", "r²SCAN relaxation (36 atoms, 36 k-points, 4 steps): 15 s on 16 vCPUs (AMD EPYC).", "r²SCAN single point with band energies, 2 runs (36 atoms, 36 k-points): 14 s (bands at 8 k-points) and 24 s (bands at 28 k-points) on 16 vCPUs (AMD EPYC).", "Together these used 25 vCPU-minutes."]}}